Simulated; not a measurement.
{"film": "amorphous In–Zn oxide (In:Zn = 1:2)", "defect": "one added H", "method": "Plane-wave PAW DFT in VASP 6.6.1, with the potentials In_d, Ga_d_GW, Zn, O and H, at 450 eV, in a periodic amorphous cell of about 72 metal atoms, made self-consistent at the one k-point (¼, ¼, ¼). Each run begins with a rough one in PBEsol, which in a charged cell gives a BRMIX warning, as it starts from neutral atoms. Every run is a single point at a structure that r²SCAN relaxed in our DFT code, in a cell that a learned potential had quenched. A defect's structure is a minimum from a search about one site. It needn't be the lowest there, nor its charge the stable one. The cell has one defect for about 100 O, and a uniform background cancels any charge. Its O are matched to the perfect film's by the least movement, which also names any vacant site, and a distance from the defect is from the nearest of that site and its H. r²SCAN and LAK are meta-GGAs, and HSE06 is a screened hybrid. A quadrupole coupling, as NMR sees it, is C_Q = eQV_zz/h, where V_zz is the largest principal value in size of the electric field gradient at the nucleus, with the atoms at rest and no spin. η is that tensor's asymmetry, from 0 to 1, and near 1 the sign of C_Q means little. Q is 2.85783 for ²H, −25.58 for ¹⁷O, 772 for ¹¹⁵In, 107 for ⁷¹Ga and 122 for ⁶⁷Zn, in mb (Pyykkö, Mol. Phys. 116, 1328, 2018), the last good to 8%. The cores are frozen, so their polarisation is left out. The atoms described are any H, any hydroxyl's O, the nearest metal to any H on metal and, where electrons are trapped, the nearby metal or pair of metals whose spheres gain most s electrons in r²SCAN. Beside an H, those must also match the metals that hold the electrons in our DFT code. If that leaves no O or no metal, the most changed one is added, which is that within 4 Å whose 1s level the defect moves most, up or down. In, Ga and Zn count as bonded to O within 2.65, 2.35 and 2.5 Å, and to H within 2.45, 2.2 and 2.25, and H to O within 1.3.", "film's_making": "The film is modelled by 7 cubic, periodic and stoichiometric cells of 156 atoms, with no surface and no hydrogen of their own. A learned potential cooled each from a melt, at 10 K/ps from 1,900 to 700 K, at no pressure. 1 more of this film's cells was dropped for beginning to crystallise. r²SCAN relaxed the cells to zero pressure, though a cube keeps a shear stress of about 1 GPa, and aged them: it put a vacancy (neutral, and +2) or a proton at each O, or a hydride beside each metal atom, relaxed, undid that and relaxed again, and kept any form that was over 0.04 eV lower with no O–O or metal–metal bond. A wider search can still find lower ones. A sputtered or ALD film isn't made so, and its structure may differ.", "known_errors": "Against PySCF's r²SCAN with all electrons in 11 small molecules, the gradients at In, Ga and Zn were on average 10 to 12% too small with the usual potentials, and 2 to 4% with semicore ones, which free the next s and p shells. With either they were about 4% too small at O, and 3% too large at H. In four cells of amorphous InGaZnO₄, semicore potentials raised In's by 10%, Ga's by 9% and Zn's by 4%. No value here is corrected for that. In five defects' cells with the usual potentials, a cutoff of 600 eV or four k-points moved an element's in r²SCAN by under 1% on average. No larger cell was tried, and no second code has repeated a film.", "lab_check": "Against seven measured couplings of Zn, Ga and O in crystalline oxides and hydroxides, r²SCAN's median miss was 20%, which misses our bar of 15%, LAK's 20% and HSE06's 18%. r²SCAN's were 20 to 26% too small at three Ga, 43% at the one Zn, and up to 17% too large at three O. With semicore potentials, which we tried afterwards, its median miss was 18%. We found none at In or H, or in a film.", "series": "Quadrupole couplings: added H atoms in amorphous In–Zn oxide (In:Zn = 1:2)", "cell": {"name": "cell 4, site 102", "atoms_with_no_defect": "In24 Zn48 O84", "side_Å": 12.48, "film's_density_g/cm³": 6.17}, "charge": "+1", "hydrogen_is": "a hydroxyl", "atoms_within_4_Å_of_the_defect_or_described_below,_by_their_numbers_in_this_cell,_xyz_in_Å": "H 156: 0.00 0.00 0.00; O 107: -0.05 0.78 0.58; O 135: 0.00 -2.15 0.29; Zn 31: 1.53 0.19 1.87; Zn 44: 0.50 2.45 -0.47; O 112: -0.15 -0.56 -2.55; In 23: -2.15 0.74 1.38; In 18: -1.41 -1.79 -1.41; O 123: -2.57 -1.00 0.17; O 133: 2.75 -0.46 0.58; Zn 53: -0.51 -1.92 2.21; O 155: 1.82 1.74 -1.75; In 5: 2.04 -2.40 -0.31; Zn 65: 1.87 -0.05 -2.57; Zn 54: -1.13 1.13 -2.87; O 87: -1.32 -0.39 2.99; O 103: -0.96 2.79 -1.80; Zn 28: 3.24 1.23 -0.50; O 102: 1.41 -1.58 2.92; O 83: 2.37 -1.87 -2.26; O 104: -3.46 1.59 -0.04; O 129: 1.52 1.58 3.16; O 131: 0.69 3.68 0.97; O 141: -2.86 0.19 -2.79", "nuclei": [{"nucleus": "²H of atom 156", "is": "a hydroxyl's H", "neighbours_(and_how_many_O_each_metal_has)": "nearest O at 0.971 and 2.17 Å; its O has Zn at 2.05 Å (4 O), Zn at 2.12 Å (4 O), In at 2.25 Å (6 O)", "C_Q_MHz": {"r²SCAN": 0.286, "LAK": 0.286, "HSE06": 0.288}, "η": {"r²SCAN": 0.04, "LAK": 0.04, "HSE06": 0.04}}, {"nucleus": "¹⁷O of atom 107", "is": "a hydroxyl's O", "neighbours_(and_how_many_O_each_metal_has)": "Zn at 2.05 Å (4 O), Zn at 2.12 Å (4 O), In at 2.25 Å (6 O); H at 0.971 Å", "from_the_defect_Å": 0.97, "in_the_perfect_film": "Zn at 1.92 Å (4 O), Zn at 1.93 Å (4 O), In at 2.08 Å (6 O)", "moved_from_there_Å": 0.15, "in_the_perfect_film_in_r²SCAN": {"C_Q_MHz": 4.57, "η": 0.34}, "C_Q_MHz": {"r²SCAN": -5.77, "LAK": -6.13, "HSE06": -5.77}, "η": {"r²SCAN": 0.23, "LAK": 0.22, "HSE06": 0.22}}, {"nucleus": "⁶⁷Zn of atom 31", "is": "the most changed metal within 4 Å", "neighbours": "O at 1.89, 1.90, 2.07 and 2.12 Å; nearest metal Zn at 2.89 Å", "from_the_defect_Å": 2.42, "in_the_perfect_film": "O at 1.90, 1.92, 1.99 and 2.15 Å; nearest metal Zn at 2.89 Å", "moved_from_there_Å": 0.26, "in_the_perfect_film_in_r²SCAN": {"C_Q_MHz": 27.1, "η": 0.54}, "C_Q_MHz": {"r²SCAN": -30.0, "LAK": -30.5, "HSE06": -31.4}, "η": {"r²SCAN": 0.38, "LAK": 0.39, "HSE06": 0.36}}], "other_atoms_within_4_Å": {"columns": "the atom (and its neighbours), its distance from the defect in Å, C_Q in MHz in the perfect film in r²SCAN, the same here in r²SCAN, LAK and HSE06, and η here in r²SCAN", "rows": ["O 135 (In3Zn) 2.17 2.05 1.92 1.84 1.95 0.84", "Zn 44 (4 O) 2.54 13.6 -20.3 -20.7 -21.3 0.59", "O 112 (InZn3) 2.61 3.51 3.31 3.19 3.46 0.73", "In 23 (6 O) 2.66 -138 231 231 242 0.72", "In 18 (5 O) 2.68 -149 134 134 143 0.49", "O 123 (In2Zn2) 2.77 -3.95 -3.68 -3.46 -3.86 0.44", "O 133 (In2Zn2) 2.85 2.84 2.60 2.46 2.72 0.52", "Zn 53 (4 O) 2.97 22.0 -21.9 -22.2 -22.7 0.95", "O 155 (Zn4) 3.07 -2.44 -2.75 -2.68 -2.80 0.63", "In 5 (5 O) 3.16 -132 -132 -130 -138 0.83", "Zn 65 (4 O) 3.18 -22.2 -22.6 -23.0 -23.7 0.70", "Zn 54 (4 O) 3.29 -10.1 -10.0 -10.2 -10.2 0.92", "O 87 (In2Zn2) 3.29 -1.97 -1.79 -1.74 -1.82 0.39", "O 103 (InZn3) 3.46 -1.81 -1.77 -1.73 -1.89 0.19", "Zn 28 (4 O) 3.50 -19.5 -19.9 -20.3 -20.9 0.82", "O 102 (Zn5) 3.61 2.95 2.98 2.87 3.05 0.57", "O 83 (InZn2) 3.77 5.24 5.16 4.85 5.41 0.34", "O 104 (InZn3) 3.80 2.82 2.87 -2.73 2.99 0.94", "O 129 (InZn3) 3.85 2.65 2.70 2.56 2.82 0.69", "O 131 (InZn2) 3.87 3.56 4.09 3.81 4.26 0.41", "O 141 (InZn3) 4.00 -1.71 -1.42 -1.37 -1.47 0.68"]}, "run_times": ["r²SCAN ground state, with core levels and field gradients, in VASP, 2 runs (156 to 157 atoms): 465 to 675 s each on 16 vCPUs (AMD EPYC, Intel Xeon).", "LAK ground state, with core levels and field gradients, in VASP (157 atoms): 843 s on 16 vCPUs (Intel Xeon).", "HSE06 ground state, with core levels and field gradients, in VASP (157 atoms): 2,382 s on 16 vCPUs (AMD EPYC)."]}